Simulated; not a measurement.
{"formula": "TlFeF3", "space_group": "Cmmm", "property": "electric field gradients and quadrupole couplings", "method": {"name": "r²SCAN+U (U = 2.5 eV on Fe)", "program": "dft", "known_error": "In our tests on 74 crystals, none a known magnet or with a U, 83 quadrupole couplings lay typically 10% from the measured ones, but small ones can be far off, and in four salts with nearly degenerate d orbitals Fe's Mössbauer splittings were mostly 1.6 to 3 times too large."}, "notes": ["The gradients are for atoms at rest. Vzz is the tensor's principal value of largest size. A site's number counts its element's sites in the structure's order.", "Spin–orbit coupling is left out, which can move the gradients at and beside Tl. In our tests it moved some heavy elements' by next to nothing, and Bi's in Bi₂Se₃ by over half.", "We haven't compared a gradient at Tl with measurement, so the known error doesn't cover it.", "The gradients are those of the magnetic state, whose order, uneven filling of the orbitals or slight distortion can give a site a gradient or an asymmetry that the structure's symmetry forbids. Where it makes a site's atoms differ, the largest is given.", "The remaining notes are on the crystal's structure and ground state.", "In our tests on five chlorides and bromides, the gap in r²SCAN with a U was up to 1.5 eV too narrow. We have tested no fluoride, whose gap may be several eV too narrow.", "With spin–orbit coupling a gap in r²SCAN+U is usually too narrow, so it needn't be nearer the real one than the gap without.", "r²SCAN+U can choose the wrong magnetic order, or give one to a crystal that really has none.", "With a U, an order of the d orbitals can distort a crystal far more than it really does."], "caution": "The crystal's structure or ground state is in some doubt; see the notes after the results.", "values": {"sites": {"Tl": {"Vzz_1e21_V_per_m2": -2.37, "asymmetry": 0.01}, "Fe": {"Vzz_1e21_V_per_m2": 20.8, "asymmetry": 0.06}, "F1": {"Vzz_1e21_V_per_m2": 7.03, "asymmetry": 0.25, "Vzz_axis": "along c (towards a neighbouring Fe)"}, "F2": {"Vzz_1e21_V_per_m2": 7.56, "asymmetry": 0.13, "Vzz_axis": "towards a neighbouring Fe"}}}, "structure": {"cell": {"a": 5.764, "b": 5.97, "c": 4.247}, "sites": [["Tl", "2a", 0, 0, 0], ["Fe", "2c", 0.5, 0, 0.5], ["F", "2b", 0.5, 0, 0], ["F", "4f", 0.25, 0.25, 0.5]], "relaxed_in": "r²SCAN+U (U = 2.5 eV on Fe)", "starting_structure": "a calculated one from the Materials Cloud three-dimensional crystals database, as copied in the data set Massive Atomic Diversity"}, "ground_state": {"method": "r²SCAN+U", "program": "dft", "energy_above_hull_meV_per_atom": 0, "magnetic_order": "antiferromagnetic"}, "notes_on_the_results": {"notes": ["By Löwdin's projections, F1's p orbital along the axis of Vzz holds 1.86 electrons, and the two across it 1.91 each on average; F2's p orbital along the axis of Vzz holds 1.86 electrons, and the two across it 1.92 each on average. These counts move charge from anions to cations, so they compare only between sites with like neighbours, and to about 0.03 electron. In our tests an imbalance of under 0.2 electron followed the gradient poorly.", "The remaining notes are on the crystal's structure and ground state.", "The crystal's relaxation began in space group Pm-3m with 5 atoms in the primitive cell, and didn't keep that symmetry.", "The electrons with a U may settle in several states, and this is the lowest that a search found in this cell."]}, "run_times": {"this_property": ["r²SCAN+U single point with electric field gradients (10 atoms, 300 k-points, spin-polarised): 43 s on 4 vCPUs (AMD EPYC).", "r²SCAN+U single point (10 atoms, 300 k-points, spin-polarised): 45 s on 4 vCPUs (AMD EPYC).", "Together these used 5.9 vCPU-minutes."]}}